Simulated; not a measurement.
{"formula": "ThZr2F12", "space_group": "C2/m", "property": "dielectric response", "method": {"name": "r²SCAN perturbation theory, at 0 K", "program": "dft", "known_error": "In our tests against measurements, in r²SCAN, electronic permittivities under 5, in transition metals' compounds, were typically 10% off (4 crystals), and static ones under 20 were 4% off (85, mostly measured at room temperature)."}, "notes": ["The indices and the reflectance, at normal incidence, hold well below the gap and above the vibrations, and the polarisability is by Clausius and Mossotti's relation. A single permittivity is a mean over directions, and the single index and the reflectance follow from the mean electronic permittivity. The principal indices are listed lowest first, and the birefringence is their spread.", "Tensors have x along a and y in the plane of a and b, and a Born tensor is that of the atom at its site's listed position, with a row for each direction of the field. An element's sites are numbered in the structure's order.", "The listed frequencies are harmonic, at Γ and transverse, with each degenerate set given once. Stability away from Γ wasn't calculated.", "The values leave out spin–orbit coupling.", "The remaining notes are on the crystal's structure and ground state.", "The gap of a halide in r²SCAN is typically 25 to 35% too narrow, by our tests."], "structure": {"cell": {"a": 12.583, "b": 10.548, "c": 7.878, "beta": 127.99}, "sites": [["Th", "4g", 0, 0.2216, 0], ["Zr", "4i", 0.189, 0, 0.5706], ["Zr", "4i", 0.3514, 0, 0.2266], ["F", "2a", 0, 0, 0], ["F", "2c", 0, 0, 0.5], ["F", "4h", 0, 0.3882, 0.5], ["F", "4i", 0.2226, 0, 0.8606], ["F", "4i", 0.2881, 0, 0.4286], ["F", "8j", 0.0668, 0.3734, 0.8659], ["F", "8j", 0.08, 0.139, 0.3365], ["F", "8j", 0.1834, 0.3515, 0.2802], ["F", "8j", 0.212, 0.1441, 0.1123]], "relaxed_in": "r²SCAN", "starting_structure": "a measured one from the Crystallography Open Database"}, "values": {"static_permittivity": 11.1, "electronic_permittivity": 2.57, "ionic_permittivity": 8.58, "refractive_index": 1.6, "principal_refractive_indices": [1.593, 1.599, 1.619], "birefringence": 0.026, "reflectance_below_the_gap": 0.054, "electronic_polarisability_Å3_per_formula_unit": 16.9, "static_permittivity_tensor": [[10.8, 0, 0.6], [0, 10.0, 0], [0.6, 0, 12.6]], "electronic_permittivity_tensor": [[2.56, 0, 0.01], [0, 2.54, 0], [0.01, 0, 2.62]], "born_charges_e": [{"site": "Th", "mean": 5.88, "tensor": [[5.49, 0, 0.31], [0, 6.42, 0], [0.19, 0, 5.74]]}, {"site": "Zr1", "mean": 5.09, "tensor": [[5.04, 0, -0.07], [0, 4.71, 0], [0.04, 0, 5.52]]}, {"site": "Zr2", "mean": 5.13, "tensor": [[5.45, 0, -0.1], [0, 4.54, 0], [-0.06, 0, 5.39]]}, {"site": "F1", "mean": -1.37, "tensor": [[-0.68, 0, -0.06], [0, -2.7, 0], [-0.03, 0, -0.74]]}, {"site": "F2", "mean": -1.38, "tensor": [[-2.86, 0, -0.49], [0, -0.52, 0], [-0.35, 0, -0.75]]}, {"site": "F3", "mean": -1.19, "tensor": [[-0.8, 0, -0.44], [0, -0.85, 0], [-0.42, 0, -1.93]]}, {"site": "F4", "mean": -1.27, "tensor": [[-0.92, 0, 0.57], [0, -0.6, 0], [0.57, 0, -2.3]]}, {"site": "F5", "mean": -1.28, "tensor": [[-2.1, 0, 0.78], [0, -0.58, 0], [0.81, 0, -1.17]]}, {"site": "F6", "mean": -1.41, "tensor": [[-1.67, -1.04, 0.48], [-1.02, -1.65, 0.52], [0.43, 0.45, -0.91]]}, {"site": "F7", "mean": -1.36, "tensor": [[-0.69, -0.03, 0.09], [-0.06, -1.33, 0.92], [0.13, 0.95, -2.06]]}, {"site": "F8", "mean": -1.36, "tensor": [[-0.95, -0.57, -0.44], [-0.64, -1.7, -0.86], [-0.54, -0.89, -1.43]]}, {"site": "F9", "mean": -1.36, "tensor": [[-1.88, 0.86, -0.52], [0.82, -1.35, 0.41], [-0.48, 0.38, -0.85]]}], "infrared_active_frequencies_cm-1": [79, 83, 95, 96, 119, 131, 133, 142, 160, 163, 164, 172, 183, 186, 200, 200, 220, 227, 232, 238, 248, 248, 261, 277, 281, 304, 314, 318, 324, 332, 351, 365, 370, 375, 381, 401, 405, 422, 430, 441, 447, 478, 578, 589, 624], "permittivity_that_each_adds": [0.05, 0.03, 0.0, 0.08, 0.08, 0.21, 0.02, 1.25, 0.01, 1.49, 0.06, 0.02, 1.02, 1.19, 0.29, 0.04, 0.03, 0.21, 0.05, 0.01, 0.11, 0.04, 0.08, 0.0, 0.01, 0.06, 0.0, 0.11, 0.05, 0.03, 0.02, 0.01, 0.0, 0.01, 0.19, 0.01, 0.13, 0.39, 0.23, 0.37, 0.28, 0.28, 0.01, 0.0, 0.0], "other_optical_frequencies_cm-1": [63, 70, 90, 110, 111, 120, 128, 140, 146, 167, 172, 180, 181, 197, 201, 213, 223, 223, 238, 239, 267, 272, 278, 284, 292, 305, 325, 326, 331, 344, 356, 383, 398, 403, 410, 417, 437, 437, 474, 475, 594, 619], "highest_polar_longitudinal_frequency_cm-1": 629}, "ground_state": {"method": "r²SCAN", "program": "dft", "energy_above_hull_meV_per_atom": 1, "magnetic_order": "none"}, "notes_on_the_results": {"notes": ["Of the 8.58 that the ions add to the mean permittivity, 1.49 comes from the vibration at 163 cm⁻¹ (kinetic energy 66% F and 29% Th), 1.25 from that at 142 cm⁻¹ (51% Th and 44% F) and 1.19 from that at 186 cm⁻¹ (81% F and 10% Th). The lowest vibration that adds 0.1 or more is at 131 cm⁻¹ (85% F), and adds 0.21. The polar vibrations' mean frequency, weighted by what each adds and taken over inverse squares, is 187 cm⁻¹.", "The lowest optical vibration's kinetic energy is 60% F, 21% Th and 19% Zr, and the highest one's 99% F.", "The structure's symmetry forbids piezoelectricity."]}, "run_times": {"this_property": ["r²SCAN DFPT Γ-point phonons, permittivity and Born charges with their ground state (30 atoms, 3×3×3 k-mesh, further k-points of its own for the field's response): 99 s on 16 vCPUs (Intel Xeon)."]}}